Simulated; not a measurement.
{"formula": "Cu2BeSnTe4", "space_group": "I-4", "property": "Seebeck coefficient against doping and temperature", "of": {"carriers": "holes"}, "method": {"name": "Boltzmann equation at a constant relaxation time, on HSE06's bands with spin–orbit coupling, as our own script fitted them to its levels and r²SCAN's", "program": "The DFT code and BoltzTraP2 26.3.1", "known_error": "In our tests on five undoped semimetals at 300 K, it had the wrong sign in two, and missed the measured coefficients by 8 to 79 μV/K, while it gave another, Fe₂VAl, a false gap of about 1 eV. In later tests with the DFT code on ScAs and WSi₂, whose bands overlap by over 1 eV, it had the right signs, and missed their small coefficients by up to 7 μV/K. In our tests on 16 doped crystals with gaps under 1 eV in r²SCAN, it missed 66 measured coefficients by 20 μV/K in the median, and nine in ten by under 70."}, "notes": ["BoltzTraP2 interpolated the bands from 269 k-points that symmetry leaves distinct, and misses further points near the edges by about 1 meV.", "Each mass is that of one parabolic band with as many holes and the same conductivity or Seebeck coefficient. Those are of the holes alone, and count the undoped crystal's own among them.", "The values without an axis are for grains of all orientations side by side.", "While one sign of carrier conducts, the coefficient depends on how the relaxation time changes with energy, and not on its length. The second set of values has scattering in proportion to the density of states, which in doped crystals missed measurements by more, nearly always falling short, and sometimes had the wrong sign.", "Doping only moves the Fermi level in the static crystal's bands, which is crude at 10²¹ per cm³. Phonon drag and polarons are left out, and whether the crystal can be so doped or so heated isn't calculated.", "The remaining notes are on the crystal's structure and ground state.", "The ground state's two gaps alone don't show whether spin–orbit coupling has inverted the bands.", "r²SCAN+rVV10 puts Cu's and Ag's filled d levels too high, so such a compound's gap is typically 0.6 to 1.1 eV too narrow, and can close.", "With spin–orbit coupling a gap in r²SCAN+rVV10 is usually too narrow, unless the bands are inverted, so it needn't be nearer the real one than the gap without."], "caution": "Some of these results are doubtful; see the notes after them.", "values": {"net_doping_per_cm3": [1e+18, 1e+19, 1e+20, 1e+21], "seebeck_coefficient_microvolt_per_K": {"300 K": [397, 224, 88, 30], "600 K": [501, 330, 160, 59], "900 K": [93, 364, 214, 86]}, "seebeck_coefficient_with_scattering_by_density_of_states_microvolt_per_K": {"300 K": [271, 119, 46, 10], "600 K": [400, 230, 92, 18], "900 K": [98, 275, 134, 28]}, "seebeck_coefficient_by_axis_microvolt_per_K": {"a": {"300 K": [387, 218, 89, 30], "600 K": [497, 329, 160, 59], "900 K": [71, 361, 214, 85]}, "c": {"300 K": [419, 235, 88, 30], "600 K": [508, 334, 159, 59], "900 K": [142, 370, 214, 88]}}, "conductivity_over_relaxation_time_1e18_per_ohm_m_s": {"300 K": [0.072, 0.67, 6.1, 48], "600 K": [0.064, 0.62, 5.8, 47], "900 K": [0.21, 0.6, 5.5, 45]}, "conductivity_over_relaxation_time_by_axis_1e18_per_ohm_m_s": {"a": {"300 K": [0.075, 0.68, 6.0, 47], "600 K": [0.064, 0.62, 5.7, 46], "900 K": [0.21, 0.6, 5.4, 45]}, "c": {"300 K": [0.065, 0.65, 6.3, 48], "600 K": [0.064, 0.62, 5.9, 47], "900 K": [0.2, 0.61, 5.6, 46]}}, "undoped_seebeck_coefficient_microvolt_per_K": {"300 K": -175, "600 K": -93, "900 K": -45}, "undoped_seebeck_coefficient_with_scattering_by_density_of_states_microvolt_per_K": {"300 K": 148, "600 K": -12, "900 K": -11}, "undoped_seebeck_coefficient_by_axis_microvolt_per_K": {"a": {"300 K": -167, "600 K": -112, "900 K": -69}, "c": {"300 K": -193, "600 K": -54, "900 K": 8}}, "undoped_conductivity_over_relaxation_time_1e18_per_ohm_m_s": {"300 K": 1.9e-05, "600 K": 0.016, "900 K": 0.2}, "undoped_conductivity_over_relaxation_time_by_axis_1e18_per_ohm_m_s": {"a": {"300 K": 2e-05, "600 K": 0.017, "900 K": 0.21}, "c": {"300 K": 1.8e-05, "600 K": 0.015, "900 K": 0.19}}, "undoped_carriers_of_each_sign_per_cm3": {"300 K": 110000000000000.0, "600 K": 1.1e+17, "900 K": 1.6e+18}, "fermi_level_below_the_valence_band_top_eV": {"300 K": [-0.04, 0.03, 0.14, 0.45], "600 K": [-0.16, -0.04, 0.12, 0.44], "900 K": [-0.25, -0.13, 0.08, 0.42]}, "conductivity_mass_in_electron_masses": {"300 K": [0.39, 0.42, 0.46, 0.59], "600 K": [0.45, 0.46, 0.49, 0.61], "900 K": [0.49, 0.49, 0.52, 0.63]}, "seebeck_mass_in_electron_masses": {"300 K": [0.47, 0.55, 0.67, 1.0], "600 K": [0.64, 0.65, 0.72, 1.0], "900 K": [0.73, 0.73, 0.78, 1.0]}, "highest_power_factor_over_relaxation_time_1e10_W_per_m_K2_s": {"300 K": 5.0, "600 K": 17, "900 K": 34}, "doping_at_that_power_factor_per_cm3": {"300 K": 6e+19, "600 K": 6e+20, "900 K": 7e+20}, "seebeck_coefficient_at_that_power_factor_microvolt_per_K": {"300 K": 116, "600 K": 75, "900 K": 104}, "with_a_coefficient_of_at_least_100_microvolt_per_K": {"highest_power_factor_over_relaxation_time_1e10_W_per_m_K2_s": {"600 K": 16}, "doping_at_that_power_factor_per_cm3": {"600 K": 3e+20}, "seebeck_coefficient_at_that_power_factor_microvolt_per_K": {"600 K": 101}}, "gap_of_these_bands_eV": 0.57}, "structure": {"cell": {"a": 5.992, "c": 11.874}, "sites": [["Cu", "2a", 0, 0, 0], ["Cu", "2c", 0, 0.5, 0.25], ["Be", "2b", 0, 0, 0.5], ["Sn", "2d", 0, 0.5, 0.75], ["Te", "8g", 0.2251, 0.259, 0.3866]], "relaxed_in": "r²SCAN+rVV10", "starting_structure": "a calculated one, made by putting other elements into a structure from the Materials Project or the Crystallography Open Database and relaxing it with the learned potential PET-OMat"}, "ground_state": {"method": "r²SCAN+rVV10", "program": "dft", "energy_above_hull_meV_per_atom": 15, "magnetic_order": "none"}, "notes_on_the_results": {"notes": ["The bands are r²SCAN's, corrected by a fit to HSE06's own levels at 37 k-points. Near the edges the fit misses a point that is left out of it by about 4 meV, on average.", "The bands have a gap of 0.57 eV, against a gap of 0.10 eV in r²SCAN with spin–orbit coupling. HSE06 was made self-consistent on a thin k-mesh, which can widen a narrow gap by about 0.05 eV.", "Within 0.3 eV of their top, the valence bands have maxima at Γ (one valley) and at Γ (one valley, 0.06 eV lower).", "The undoped crystal's own electrons and holes change the coefficient by 10 μV/K or more up to 10¹⁸ per cm³ at 600 K and up to 10¹⁹ at 900 K, and the second set's often at heavier doping and lower temperature too. Those values hang on the gap, and on giving electrons and holes the same relaxation time.", "The undoped values hang on the gap, and the coefficient above all on the assumption that electrons and holes have the same relaxation time. At 300 K the two sets disagree even in its sign, so the bands alone don't settle it. At 300 K they hold only for a perfect crystal, since a real one's defects can outnumber so few carriers. At 300 K the coefficient can be tens of μV/K off, since the sums count no state over 18 kT from the Fermi level.", "The highest power factor is sought among the dopings of 10¹⁷ to 10²¹ per cm³ that give the coefficient the carriers' own sign, and leave the Fermi level within 0.5 eV of the gap. At 600 K its coefficient is under 100 μV/K in size, so the carriers' own conduction of heat would leave a poor thermoelectric."]}, "run_times": {"this_property": ["r²SCAN single point, 2 runs (8 atoms): 9 s (4×4×4 k-mesh) and 19 s (200 k-points) on 4 vCPUs (AMD EPYC).", "r²SCAN single point with band energies, 2 runs (8 atoms, 128 k-points): 17 s (bands at 8 k-points) and 34 s (bands at 97 k-points) on 4 vCPUs (AMD EPYC).", "r²SCAN+SOC single point with band energies, 7 runs (8 atoms, 5×5×5 k-mesh): from 17 s (bands at 5 k-points) to 37 s (bands at 110 k-points) on 16 vCPUs (AMD EPYC), summing to 3.1 min.", "Gaussian-process model of a hybrid's correction to the bands, 3 runs: 2 s each on 4 vCPUs (AMD EPYC), summing to 6 s.", "HSE06+SOC single point with band energies, 2 runs (8 atoms, 16 k-points, light settings): 3.8 min (bands at 14 k-points) and 5.2 min (bands at 18 k-points) on 16 vCPUs (AMD EPYC).", "BoltzTraP2, band interpolation and Boltzmann transport (8 atoms, 8 bands, 269 irreducible k-points): 15 s on 4 vCPUs (AMD EPYC).", "BoltzTraP2, band interpolation and search for valleys (8 atoms, 8 bands, 269 irreducible k-points): 15 s on 4 vCPUs (AMD EPYC).", "Together these used 3.4 vCPU-hours."]}}